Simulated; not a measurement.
{"material": "amorphous CaMgO₂ on GaN", "family": "amorphous insulators on GaN and silicon carbide", "design": {"channel": "GaN", "host": "Ca", "guest": "Mg", "share": 0.5, "nitrogen": 0}, "what": "one periodic stack of amorphous CaMgO₂ and GaN(0001), with two interfaces", "formula": "Ca32Ga120Mg32H18N120O73", "method": "Quenched from the melt with the learned potential PET-MAD, and partly relaxed in r²SCAN with the channel's inner planes held. The barriers use this stack's line-up, HSE06 edges for the channel, and dielectric-dependent PBE0 edges for the vibrating glass. The channel is two mirrored halves, whose backs are capped with hydrogen and face each other across a gap.", "check_against_measurements": {"summary": "Barriers for holes were compared with 18 photoemission values from three groups, mostly of simple oxides on GaN. A change of insulator within one group's values was 0.63 eV off, against 1.03 eV for predicting no change, but among the metal oxides alone it was hardly better than predicting no change. Barriers for electrons failed the same check (1.6 eV off, no better than no change), and oxynitrides, the interface's own dipole and the other properties are unchecked.", "properties": {"barrier for holes": {"bar": "missed, with an error in a change of 0.63 eV, where 0.5 was allowed and predicting no change gives 1.03", "least_change_taken_as_resolved": "0.65 eV"}}, "failed": {"barrier for electrons": "an error in a change of 1.63 eV, against a bar of 0.50 and 1.60 for predicting no change"}}, "known_limit": "Against 12 measured cases on GaN and SiC, ten of this method's conduction edges were within about 0.8 eV, as often high as low. MgO's was about 3 eV too low, and that of an oxide of Al and Ti 1.5 eV too high. So a change in the barrier for electrons between insulators was no better than predicting none.", "caveats": ["By our own rule, a cell is partly crystallised if its cations' strongest Bragg peak is over half a perfect crystal's. Glassy ones have 0.15 to 0.4 of it, and some lie between.", "The hybrid's gaps of these glasses can miss those of real films by about 2 eV either way. Silica's is 9.9 eV against a measured 8.9 (Afanas'ev and Stesmans, 2000), and MgO's barriers on GaN are 2.3 eV for holes and 0.1 for electrons, against a measured 1.2 and 2.8 (Supardan and colleagues, 2019)."], "against_photoemission": "This very pair wasn't compared. In the check's MgO on GaN, the insulator's conduction edge over the channel's valence edge is 2.91 eV below one group's measured value, and the barrier for holes is 1.12 eV above one group's measured value. This design may miss by another amount.", "quench_ps": 13.8, "partly_crystallised": false, "strongest_bragg_peak_of_the_cations": 0.402, "barriers_ev": {"electrons": 0.447, "holes": 1.674}, "r2scan_gap_at_one_k_point_ev": 2.125, "largest_force_left_ev_angstrom": 0.127, "structure_from_learned_potential": {"lattice_angstrom": [[9.567, 5.524, 0.0], [-9.567, 5.524, 0.0], [0.0, 0.0, 50.042]], "sites_fractional": [["Ga", 0.0014, 0.5014, 0.5605], ["Ga", 0.1716, 0.8372, 0.5623], ["Ga", 0.0031, 0.9986, 0.5585], ["Ga", 0.1694, 0.3324, 0.561], ["Ga", 0.3321, 0.6625, 0.5605], ["Ga", 0.3408, 0.1716, 0.5594], ["Ga", 0.5033, 0.5004, 0.562], ["Ga", 0.6683, 0.8322, 0.5598], ["Ga", 0.4996, 0.9956, 0.5607], ["Ga", 0.6726, 0.3367, 0.5597], ["Ga", 0.836, 0.6675, 0.5625], ["Ga", 0.8402, 0.166, 0.561], ["N", 0.1687, 0.6693, 0.5482], ["N", 0.337, 0.0019, 0.5478], ["N", 0.1712, 0.168, 0.5473], ["N", 0.3356, 0.4977, 0.548], ["N", 0.5, 0.8305, 0.5476], ["N", 0.5058, 0.3371, 0.5472], ["N", 0.6689, 0.6658, 0.5482], ["N", 0.835, 0.9991, 0.5472], ["N", 0.6699, 0.1642, 0.5488], ["N", 0.8372, 0.5034, 0.5474], ["N", 0.0035, 0.8312, 0.5479], ["N", 0.0033, 0.3339, 0.548], ["Ga", 0.1669, 0.6674, 0.5092], ["Ga", 0.3334, 0.9997, 0.5089], ["Ga", 0.1674, 0.1673, 0.5086], ["Ga", 0.3339, 0.4996, 0.5091], ["Ga", 0.4999, 0.8328, 0.5088], ["Ga", 0.5008, 0.3344, 0.5087], ["Ga", 0.6671, 0.666, 0.5092], ["Ga", 0.8332, 1.0, 0.5085], ["Ga", 0.6671, 0.1661, 0.5093], ["Ga", 0.8341, 0.5011, 0.5089], ["Ga", 0.0004, 0.832, 0.5091], ["Ga", 0.0005, 0.3335, 0.509], ["N", 0.0, 0.5, 0.496], ["N", 0.1667, 0.8333, 0.496], ["N", 0.0, 0.0, 0.496], ["N", 0.1667, 0.3333, 0.496], ["N", 0.3333, 0.6667, 0.496], ["N", 0.3333, 0.1667, 0.496], ["N", 0.5, 0.5, 0.496], ["N", 0.6667, 0.8333, 0.496], ["N", 0.5, 0.0, 0.496], ["N", 0.6667, 0.3333, 0.496], ["N", 0.8333, 0.6667, 0.496], ["N", 0.8333, 0.1667, 0.496], ["Ga", 0.0, 0.5, 0.4569], ["Ga", 0.1667, 0.8333, 0.4569], ["Ga", 0.0, 0.0, 0.4569], ["Ga", 0.1667, 0.3333, 0.4569], ["Ga", 0.3333, 0.6667, 0.4569], ["Ga", 0.3333, 0.1667, 0.4569], ["Ga", 0.5, 0.5, 0.4569], ["Ga", 0.6667, 0.8333, 0.4569], ["Ga", 0.5, 0.0, 0.4569], ["Ga", 0.6667, 0.3333, 0.4569], ["Ga", 0.8333, 0.6667, 0.4569], ["Ga", 0.8333, 0.1667, 0.4569], ["N", 0.1667, 0.6667, 0.4441], ["N", 0.3333, 1.0, 0.4441], ["N", 0.1667, 0.1667, 0.4441], ["N", 0.3333, 0.5, 0.4441], ["N", 0.5, 0.8333, 0.4441], ["N", 0.5, 0.3333, 0.4441], ["N", 0.6667, 0.6667, 0.4441], ["N", 0.8333, 1.0, 0.4441], ["N", 0.6667, 0.1667, 0.4441], ["N", 0.8333, 0.5, 0.4441], ["N", 0.0, 0.8333, 0.4441], ["N", 1.0, 0.3333, 0.4441], ["Ga", 0.1667, 0.6667, 0.405], ["Ga", 0.3333, 1.0, 0.405], ["Ga", 0.1667, 0.1667, 0.405], ["Ga", 0.3333, 0.5, 0.405], ["Ga", 0.5, 0.8333, 0.405], ["Ga", 0.5, 0.3333, 0.405], ["Ga", 0.6667, 0.6667, 0.405], ["Ga", 0.8333, 1.0, 0.405], ["Ga", 0.6667, 0.1667, 0.405], ["Ga", 0.8333, 0.5, 0.405], ["Ga", 0.0, 0.8333, 0.405], ["Ga", 1.0, 0.3333, 0.405], ["N", 0.0, 0.5, 0.3922], ["N", 0.1667, 0.8333, 0.3922], ["N", 0.0, 0.0, 0.3922], ["N", 0.1667, 0.3333, 0.3922], ["N", 0.3333, 0.6667, 0.3922], ["N", 0.3333, 0.1667, 0.3922], ["N", 0.5, 0.5, 0.3922], ["N", 0.6667, 0.8333, 0.3922], ["N", 0.5, 0.0, 0.3922], ["N", 0.6667, 0.3333, 0.3922], ["N", 0.8333, 0.6667, 0.3922], ["N", 0.8333, 0.1667, 0.3922], ["Ga", 0.0, 0.5, 0.3531], ["Ga", 0.1667, 0.8333, 0.3531], ["Ga", 0.0, 0.0, 0.3531], ["Ga", 0.1667, 0.3333, 0.3531], ["Ga", 0.3333, 0.6667, 0.3531], ["Ga", 0.3333, 0.1667, 0.3531], ["Ga", 0.5, 0.5, 0.3531], ["Ga", 0.6667, 0.8333, 0.3531], ["Ga", 0.5, 0.0, 0.3531], ["Ga", 0.6667, 0.3333, 0.3531], ["Ga", 0.8333, 0.6667, 0.3531], ["Ga", 0.8333, 0.1667, 0.3531], ["N", 0.1667, 0.6667, 0.3403], ["N", 0.3333, 1.0, 0.3403], ["N", 0.1667, 0.1667, 0.3403], ["N", 0.3333, 0.5, 0.3403], ["N", 0.5, 0.8333, 0.3403], ["N", 0.5, 0.3333, 0.3403], ["N", 0.6667, 0.6667, 0.3403], ["N", 0.8333, 1.0, 0.3403], ["N", 0.6667, 0.1667, 0.3403], ["N", 0.8333, 0.5, 0.3403], ["N", 0.0, 0.8333, 0.3403], ["N", 1.0, 0.3333, 0.3403], ["H", 0.3333, 1.0, 0.3199], ["H", 0.1667, 0.1667, 0.3199], ["H", 0.3333, 0.5, 0.3199], ["H", 0.5, 0.8333, 0.3199], ["H", 0.6667, 0.6667, 0.3199], ["H", 0.6667, 0.1667, 0.3199], ["H", 0.8333, 0.5, 0.3199], ["H", 0.0, 0.8333, 0.3199], ["H", 1.0, 0.3333, 0.3199], ["Ga", 0.9993, 0.5032, 0.0017], ["Ga", 0.1687, 0.8372, 0.9999], ["Ga", 0.9962, 0.9972, 0.9982], ["Ga", 0.164, 0.3382, 0.9976], ["Ga", 0.3382, 0.6688, 0.9993], ["Ga", 0.3301, 0.1684, 0.9997], ["Ga", 0.4963, 0.4982, 0.9967], ["Ga", 0.6679, 0.8335, 0.0093], ["Ga", 0.5005, 0.0079, 0.001], ["Ga", 0.6654, 0.3349, 0.0007], ["Ga", 0.8324, 0.6678, 0.9988], ["Ga", 0.8315, 0.1683, 0.9998], ["N", 0.1712, 0.6702, 0.0125], ["N", 0.3322, 0.0029, 0.0134], ["N", 0.1611, 0.1682, 0.0115], ["N", 0.3332, 0.5004, 0.0119], ["N", 0.5015, 0.8379, 0.0134], ["N", 0.4981, 0.3354, 0.0127], ["N", 0.6636, 0.6635, 0.0126], ["N", 0.8343, 0.0026, 0.0134], ["N", 0.6681, 0.1704, 0.0139], ["N", 0.8314, 0.5028, 0.0134], ["N", 0.9989, 0.8332, 0.0126], ["N", 0.9984, 0.3343, 0.013], ["Ga", 0.1674, 0.6675, 0.0516], ["Ga", 0.3327, 0.0007, 0.052], ["Ga", 0.1661, 0.1674, 0.0508], ["Ga", 0.3333, 0.4992, 0.051], ["Ga", 0.4975, 0.8337, 0.0529], ["Ga", 0.4995, 0.3335, 0.0514], ["Ga", 0.6661, 0.6626, 0.0524], ["Ga", 0.8367, 0.0033, 0.0528], ["Ga", 0.6674, 0.1677, 0.0522], ["Ga", 0.833, 0.5001, 0.0519], ["Ga", 1.0, 0.8334, 0.0513], ["Ga", 0.0007, 0.3336, 0.0517], ["N", 0.0, 0.5, 0.0647], ["N", 0.1667, 0.8333, 0.0647], ["N", 0.0, 0.0, 0.0647], ["N", 0.1667, 0.3333, 0.0647], ["N", 0.3333, 0.6667, 0.0647], ["N", 0.3333, 0.1667, 0.0647], ["N", 0.5, 0.5, 0.0647], ["N", 0.6667, 0.8333, 0.0647], ["N", 0.5, 0.0, 0.0647], ["N", 0.6667, 0.3333, 0.0647], ["N", 0.8333, 0.6667, 0.0647], ["N", 0.8333, 0.1667, 0.0647], ["Ga", 0.0, 0.5, 0.1038], ["Ga", 0.1667, 0.8333, 0.1038], ["Ga", 0.0, 0.0, 0.1038], ["Ga", 0.1667, 0.3333, 0.1038], ["Ga", 0.3333, 0.6667, 0.1038], ["Ga", 0.3333, 0.1667, 0.1038], ["Ga", 0.5, 0.5, 0.1038], ["Ga", 0.6667, 0.8333, 0.1038], ["Ga", 0.5, 0.0, 0.1038], ["Ga", 0.6667, 0.3333, 0.1038], ["Ga", 0.8333, 0.6667, 0.1038], ["Ga", 0.8333, 0.1667, 0.1038], ["N", 0.1667, 0.6667, 0.1166], ["N", 0.3333, 1.0, 0.1166], ["N", 0.1667, 0.1667, 0.1166], ["N", 0.3333, 0.5, 0.1166], ["N", 0.5, 0.8333, 0.1166], ["N", 0.5, 0.3333, 0.1166], ["N", 0.6667, 0.6667, 0.1166], ["N", 0.8333, 1.0, 0.1166], ["N", 0.6667, 0.1667, 0.1166], ["N", 0.8333, 0.5, 0.1166], ["N", 0.0, 0.8333, 0.1166], ["N", 1.0, 0.3333, 0.1166], ["Ga", 0.1667, 0.6667, 0.1557], ["Ga", 0.3333, 1.0, 0.1557], ["Ga", 0.1667, 0.1667, 0.1557], ["Ga", 0.3333, 0.5, 0.1557], ["Ga", 0.5, 0.8333, 0.1557], ["Ga", 0.5, 0.3333, 0.1557], ["Ga", 0.6667, 0.6667, 0.1557], ["Ga", 0.8333, 1.0, 0.1557], ["Ga", 0.6667, 0.1667, 0.1557], ["Ga", 0.8333, 0.5, 0.1557], ["Ga", 0.0, 0.8333, 0.1557], ["Ga", 1.0, 0.3333, 0.1557], ["N", 0.0, 0.5, 0.1685], ["N", 0.1667, 0.8333, 0.1685], ["N", 0.0, 0.0, 0.1685], ["N", 0.1667, 0.3333, 0.1685], ["N", 0.3333, 0.6667, 0.1685], ["N", 0.3333, 0.1667, 0.1685], ["N", 0.5, 0.5, 0.1685], ["N", 0.6667, 0.8333, 0.1685], ["N", 0.5, 0.0, 0.1685], ["N", 0.6667, 0.3333, 0.1685], ["N", 0.8333, 0.6667, 0.1685], ["N", 0.8333, 0.1667, 0.1685], ["Ga", 0.0, 0.5, 0.2076], ["Ga", 0.1667, 0.8333, 0.2076], ["Ga", 0.0, 0.0, 0.2076], ["Ga", 0.1667, 0.3333, 0.2076], ["Ga", 0.3333, 0.6667, 0.2076], ["Ga", 0.3333, 0.1667, 0.2076], ["Ga", 0.5, 0.5, 0.2076], ["Ga", 0.6667, 0.8333, 0.2076], ["Ga", 0.5, 0.0, 0.2076], ["Ga", 0.6667, 0.3333, 0.2076], ["Ga", 0.8333, 0.6667, 0.2076], ["Ga", 0.8333, 0.1667, 0.2076], ["N", 0.1667, 0.6667, 0.2204], ["N", 0.3333, 1.0, 0.2204], ["N", 0.1667, 0.1667, 0.2204], ["N", 0.3333, 0.5, 0.2204], ["N", 0.5, 0.8333, 0.2204], ["N", 0.5, 0.3333, 0.2204], ["N", 0.6667, 0.6667, 0.2204], ["N", 0.8333, 1.0, 0.2204], ["N", 0.6667, 0.1667, 0.2204], ["N", 0.8333, 0.5, 0.2204], ["N", 0.0, 0.8333, 0.2204], ["N", 1.0, 0.3333, 0.2204], ["H", 0.3333, 1.0, 0.2408], ["H", 0.1667, 0.1667, 0.2408], ["H", 0.3333, 0.5, 0.2408], ["H", 0.5, 0.8333, 0.2408], ["H", 0.6667, 0.6667, 0.2408], ["H", 0.6667, 0.1667, 0.2408], ["H", 0.8333, 0.5, 0.2408], ["H", 0.0, 0.8333, 0.2408], ["H", 1.0, 0.3333, 0.2408], ["O", 0.641, 0.4676, 0.6487], ["Mg", 0.9545, 0.1667, 0.7318], ["Mg", 0.8304, 0.5001, 0.9478], ["O", 0.6688, 0.841, 0.5968], ["O", 0.1583, 0.8524, 0.7622], ["O", 0.4991, 0.1666, 0.6409], ["O", 0.244, 0.3123, 0.9052], ["Ca", 0.3146, 0.5955, 0.6757], ["O", 0.1494, 0.3517, 0.9609], ["Ca", 0.7721, 0.3548, 0.7299], ["O", 0.8216, 0.7068, 0.7673], ["O", 0.3094, 0.1554, 0.8549], ["O", 0.4226, 0.4162, 0.7291], ["O", 0.1906, 0.8568, 0.5992], ["O", 0.8422, 0.3625, 0.9207], ["Mg", 0.8746, 0.3052, 0.8379], ["O", 0.0011, 0.4943, 0.597], ["O", 0.4461, 0.8908, 0.7533], ["O", 0.7618, 0.9309, 0.8144], ["O", 0.7649, 0.8732, 0.875], ["Ca", 0.2203, 0.9661, 0.831], ["O", 0.8265, 0.1633, 0.9633], ["O", 0.1105, 0.3485, 0.7175], ["Ca", 0.0278, 0.9849, 0.6806], ["O", 0.1636, 0.3188, 0.5984], ["Mg", 0.4951, 0.8136, 0.6111], ["Ca", 0.3552, 0.0218, 0.9377], ["O", 0.956, 0.458, 0.863], ["Mg", 0.8635, 0.8243, 0.8011], ["O", 0.8359, 0.8897, 0.6459], ["O", 0.8821, 0.0594, 0.6979], ["O", 0.1371, 0.4644, 0.6454], ["O", 0.9976, 0.2157, 0.8411], ["Mg", 0.832, 0.0352, 0.8499], ["O", 0.5542, 0.7296, 0.915], ["Ca", 0.9659, 0.618, 0.8324], ["O", 0.1273, 0.3745, 0.788], ["Mg", 0.0106, 0.3427, 0.6141], ["Ca", 0.5802, 0.8737, 0.9485], ["O", 0.9381, 0.4662, 0.698], ["Ca", 0.6634, 0.2236, 0.8893], ["Mg", 0.4508, 0.2531, 0.7326], ["Mg", 0.9788, 0.7, 0.751], ["Mg", 0.9729, 0.3378, 0.9482], ["Ca", 0.6228, 0.0838, 0.771], ["Ca", 0.0129, 0.8503, 0.6232], ["O", 0.8101, 0.2927, 0.6482], ["Mg", 0.4469, 0.7652, 0.7277], ["Ca", 0.2755, 0.303, 0.8323], ["O", 0.7125, 0.1347, 0.8517], ["Ca", 0.3554, 0.5207, 0.9313], ["O", 0.6116, 0.0331, 0.9144], ["Ca", 0.2463, 0.9093, 0.7223], ["O", 0.4965, 0.4911, 0.9604], ["Mg", 0.6017, 0.888, 0.8897], ["O", 0.9471, 0.6878, 0.9134], ["Ca", 0.7431, 0.7234, 0.9081], ["O", 0.4946, 0.8384, 0.8563], ["Mg", 0.8433, 0.9864, 0.6113], ["O", 0.3329, 0.6549, 0.5971], ["Ca", 0.843, 0.5049, 0.6243], ["Mg", 0.4989, 0.3281, 0.9474], ["Mg", 0.6572, 0.3084, 0.6653], ["O", 0.1707, 0.5684, 0.9053], ["O", 0.6786, 0.3406, 0.596], ["Mg", 0.1233, 0.007, 0.7684], ["O", 0.7803, 0.6602, 0.8249], ["Ca", 0.9626, 0.1263, 0.7958], ["O", 0.1264, 0.7907, 0.86], ["Mg", 0.2566, 0.311, 0.707], ["Ca", 0.9752, 0.3136, 0.6759], ["Mg", 0.4452, 0.2011, 0.7889], ["O", 0.515, 0.0197, 0.9651], ["O", 0.5834, 0.3075, 0.7009], ["Ca", 0.6858, 0.9012, 0.6743], ["Mg", 0.3059, 0.8432, 0.7827], ["O", 0.2628, 0.6927, 0.711], ["Ca", 0.3112, 0.3674, 0.7674], ["O", 0.33, 0.1742, 0.9632], ["O", 0.4867, 0.9765, 0.5981], ["Mg", 0.976, 0.529, 0.8982], ["O", 0.1704, 0.0036, 0.9133], ["Ca", 0.6716, 0.1615, 0.6158], ["O", 0.9745, 0.974, 0.9621], ["Ca", 0.8163, 0.8394, 0.7332], ["Mg", 0.982, 0.6468, 0.6859], ["Mg", 0.5477, 0.9964, 0.8339], ["O", 0.0067, 0.0047, 0.5948], ["O", 0.8381, 0.674, 0.599], ["O", 0.5041, 0.4932, 0.599], ["Mg", 0.6772, 0.1775, 0.9454], ["O", 0.0183, 0.6912, 0.6497], ["Mg", 0.3534, 0.0288, 0.6146], ["Ca", 0.5622, 0.5152, 0.6935], ["O", 0.214, 0.7061, 0.8121], ["Ca", 0.3312, 0.4859, 0.6234], ["O", 0.6659, 0.336, 0.9636], ["O", 0.4521, 0.3743, 0.8016], ["O", 0.9729, 0.034, 0.7547], ["Ca", 0.67, 0.6716, 0.6248], ["O", 0.9867, 0.7833, 0.712], ["O", 0.3057, 0.1613, 0.7619], ["O", 0.5957, 0.271, 0.7615], ["Ca", 0.1811, 0.6665, 0.9449], ["O", 0.8316, 0.6652, 0.9622], ["O", 0.993, 0.5058, 0.9651], ["Mg", 0.0033, 0.8263, 0.9478], ["Mg", 0.527, 0.3405, 0.6146], ["O", 0.1733, 0.8439, 0.963], ["O", 0.2465, 0.117, 0.7049], ["Ca", 0.3608, 0.2049, 0.6672], ["Ca", 0.6271, 0.7341, 0.8396], ["O", 0.5945, 0.7495, 0.7093], ["O", 0.49, 0.2347, 0.9131], ["O", 0.172, 0.0651, 0.6436], ["Ca", 0.1215, 0.3732, 0.8771], ["Ca", 0.6968, 0.4925, 0.7919], ["O", 0.8424, 0.2136, 0.7563], ["Mg", 0.3143, 0.1887, 0.8926], ["O", 0.4426, 0.028, 0.8052], ["O", 0.2809, 0.5042, 0.845], ["O", 0.4898, 0.7373, 0.6472], ["Mg", 0.0776, 0.8467, 0.891], ["O", 0.3502, 0.4095, 0.6731], ["Mg", 0.1726, 0.1549, 0.6098], ["O", 0.8587, 0.4091, 0.8078], ["O", 0.8577, 0.1621, 0.5986], ["Ca", 0.2692, 0.6945, 0.862], ["Ca", 0.1426, 0.1613, 0.9407], ["Mg", 0.9565, 0.389, 0.7774], ["O", 0.9756, 0.5255, 0.7517], ["O", 0.3511, 0.1851, 0.5965], ["Mg", 0.094, 0.5175, 0.7236], ["Ca", 0.1652, 0.6636, 0.6213], ["O", 0.0602, 0.9866, 0.8058], ["Mg", 0.2028, 0.5286, 0.8125], ["O", 0.3707, 0.691, 0.9632]]}, "structure_after_r2scan": {"lattice_angstrom": [[9.567, 5.524, 0.0], [-9.567, 5.524, 0.0], [0.0, 0.0, 50.042]], "sites_fractional": [["Ga", 0.9987, 0.5002, 0.5605], ["Ga", 0.1688, 0.8354, 0.5624], ["Ga", 0.9999, 0.9969, 0.5586], ["Ga", 0.1668, 0.331, 0.5609], ["Ga", 0.3287, 0.6606, 0.5604], ["Ga", 0.3371, 0.1701, 0.5593], ["Ga", 0.5001, 0.4986, 0.5621], ["Ga", 0.6652, 0.8304, 0.5598], ["Ga", 0.497, 0.9939, 0.5605], ["Ga", 0.669, 0.3351, 0.5598], ["Ga", 0.8331, 0.6662, 0.5625], ["Ga", 0.8373, 0.1644, 0.561], ["N", 0.1659, 0.668, 0.5482], ["N", 0.3344, 0.0006, 0.548], ["N", 0.1677, 0.1662, 0.5474], ["N", 0.3331, 0.4963, 0.5481], ["N", 0.4972, 0.8288, 0.5477], ["N", 0.5025, 0.3355, 0.5473], ["N", 0.6662, 0.6643, 0.5483], ["N", 0.8322, 0.9977, 0.5473], ["N", 0.6676, 0.1632, 0.549], ["N", 0.8343, 0.5018, 0.5476], ["N", 0.0011, 0.8301, 0.5481], ["N", 0.0008, 0.3327, 0.5481], ["Ga", 0.1665, 0.6673, 0.5092], ["Ga", 0.333, 0.9996, 0.509], ["Ga", 0.167, 0.1672, 0.5086], ["Ga", 0.3337, 0.4994, 0.5091], ["Ga", 0.4995, 0.8326, 0.5088], ["Ga", 0.5005, 0.3344, 0.5087], ["Ga", 0.6667, 0.6658, 0.5093], ["Ga", 0.8329, 0.9998, 0.5086], ["Ga", 0.6668, 0.1661, 0.5093], ["Ga", 0.8337, 0.501, 0.509], ["Ga", 0.0001, 0.8319, 0.5092], ["Ga", 0.0003, 0.3334, 0.5091], ["N", 0.0, 0.5, 0.496], ["N", 0.1667, 0.8333, 0.496], ["N", 0.0, 0.0, 0.496], ["N", 0.1667, 0.3333, 0.496], ["N", 0.3333, 0.6667, 0.496], ["N", 0.3333, 0.1667, 0.496], ["N", 0.5, 0.5, 0.496], ["N", 0.6667, 0.8333, 0.496], ["N", 0.5, 0.0, 0.496], ["N", 0.6667, 0.3333, 0.496], ["N", 0.8333, 0.6667, 0.496], ["N", 0.8333, 0.1667, 0.496], ["Ga", 0.0, 0.5, 0.4569], ["Ga", 0.1667, 0.8333, 0.4569], ["Ga", 0.0, 0.0, 0.4569], ["Ga", 0.1667, 0.3333, 0.4569], ["Ga", 0.3333, 0.6667, 0.4569], ["Ga", 0.3333, 0.1667, 0.4569], ["Ga", 0.5, 0.5, 0.4569], ["Ga", 0.6667, 0.8333, 0.4569], ["Ga", 0.5, 0.0, 0.4569], ["Ga", 0.6667, 0.3333, 0.4569], ["Ga", 0.8333, 0.6667, 0.4569], ["Ga", 0.8333, 0.1667, 0.4569], ["N", 0.1667, 0.6667, 0.4441], ["N", 0.3333, 1.0, 0.4441], ["N", 0.1667, 0.1667, 0.4441], ["N", 0.3333, 0.5, 0.4441], ["N", 0.5, 0.8333, 0.4441], ["N", 0.5, 0.3333, 0.4441], ["N", 0.6667, 0.6667, 0.4441], ["N", 0.8333, 1.0, 0.4441], ["N", 0.6667, 0.1667, 0.4441], ["N", 0.8333, 0.5, 0.4441], ["N", 0.0, 0.8333, 0.4441], ["N", 1.0, 0.3333, 0.4441], ["Ga", 0.1667, 0.6667, 0.405], ["Ga", 0.3333, 1.0, 0.405], ["Ga", 0.1667, 0.1667, 0.405], ["Ga", 0.3333, 0.5, 0.405], ["Ga", 0.5, 0.8333, 0.405], ["Ga", 0.5, 0.3333, 0.405], ["Ga", 0.6667, 0.6667, 0.405], ["Ga", 0.8333, 1.0, 0.405], ["Ga", 0.6667, 0.1667, 0.405], ["Ga", 0.8333, 0.5, 0.405], ["Ga", 0.0, 0.8333, 0.405], ["Ga", 1.0, 0.3333, 0.405], ["N", 0.0, 0.5, 0.3922], ["N", 0.1667, 0.8333, 0.3922], ["N", 0.0, 0.0, 0.3922], ["N", 0.1667, 0.3333, 0.3922], ["N", 0.3333, 0.6667, 0.3922], ["N", 0.3333, 0.1667, 0.3922], ["N", 0.5, 0.5, 0.3922], ["N", 0.6667, 0.8333, 0.3922], ["N", 0.5, 0.0, 0.3922], ["N", 0.6667, 0.3333, 0.3922], ["N", 0.8333, 0.6667, 0.3922], ["N", 0.8333, 0.1667, 0.3922], ["Ga", 0.0, 0.5, 0.3531], ["Ga", 0.1667, 0.8333, 0.3531], ["Ga", 0.0, 0.0, 0.3531], ["Ga", 0.1667, 0.3333, 0.3531], ["Ga", 0.3333, 0.6667, 0.3531], ["Ga", 0.3333, 0.1667, 0.3531], ["Ga", 0.5, 0.5, 0.3531], ["Ga", 0.6667, 0.8333, 0.3531], ["Ga", 0.5, 0.0, 0.3531], ["Ga", 0.6667, 0.3333, 0.3531], ["Ga", 0.8333, 0.6667, 0.3531], ["Ga", 0.8333, 0.1667, 0.3531], ["N", 0.1667, 0.6667, 0.3403], ["N", 0.3333, 1.0, 0.3403], ["N", 0.1667, 0.1667, 0.3403], ["N", 0.3333, 0.5, 0.3403], ["N", 0.5, 0.8333, 0.3403], ["N", 0.5, 0.3333, 0.3403], ["N", 0.6667, 0.6667, 0.3403], ["N", 0.8333, 1.0, 0.3403], ["N", 0.6667, 0.1667, 0.3403], ["N", 0.8333, 0.5, 0.3403], ["N", 0.0, 0.8333, 0.3403], ["N", 1.0, 0.3333, 0.3403], ["H", 0.3333, 1.0, 0.3199], ["H", 0.1667, 0.1667, 0.3199], ["H", 0.3333, 0.5, 0.3199], ["H", 0.5, 0.8333, 0.3199], ["H", 0.6667, 0.6667, 0.3199], ["H", 0.6667, 0.1667, 0.3199], ["H", 0.8333, 0.5, 0.3199], ["H", 0.0, 0.8333, 0.3199], ["H", 1.0, 0.3333, 0.3199], ["Ga", 0.9993, 0.5024, 0.0013], ["Ga", 0.1677, 0.8372, 0.999], ["Ga", 0.9978, 0.9979, 0.9975], ["Ga", 0.1643, 0.3377, 0.9968], ["Ga", 0.3389, 0.6686, 0.9987], ["Ga", 0.3301, 0.1682, 0.9998], ["Ga", 0.496, 0.499, 0.9972], ["Ga", 0.6685, 0.8335, 0.0092], ["Ga", 0.5, 0.0056, 0.0013], ["Ga", 0.6666, 0.3346, 0.0012], ["Ga", 0.8324, 0.6656, 0.9996], ["Ga", 0.8319, 0.168, 0.9996], ["N", 0.1715, 0.6707, 0.0119], ["N", 0.3315, 0.002, 0.0131], ["N", 0.1616, 0.1687, 0.0113], ["N", 0.332, 0.5, 0.0118], ["N", 0.5012, 0.8362, 0.0135], ["N", 0.4988, 0.3354, 0.0126], ["N", 0.6638, 0.6634, 0.0127], ["N", 0.8355, 0.0025, 0.0129], ["N", 0.6682, 0.1692, 0.0138], ["N", 0.8326, 0.5013, 0.0138], ["N", 0.9994, 0.8339, 0.0124], ["N", 0.9994, 0.3342, 0.0126], ["Ga", 0.1675, 0.6677, 0.0512], ["Ga", 0.3323, 0.0004, 0.0518], ["Ga", 0.1659, 0.1676, 0.0507], ["Ga", 0.3326, 0.4991, 0.0508], ["Ga", 0.4973, 0.8334, 0.0529], ["Ga", 0.4995, 0.3335, 0.0514], ["Ga", 0.666, 0.6626, 0.0524], ["Ga", 0.8371, 0.0035, 0.0525], ["Ga", 0.6674, 0.1676, 0.0522], ["Ga", 0.8333, 0.4999, 0.0522], ["Ga", 0.0004, 0.8338, 0.0512], ["Ga", 0.001, 0.3337, 0.0514], ["N", 0.0, 0.5, 0.0647], ["N", 0.1667, 0.8333, 0.0647], ["N", 0.0, 0.0, 0.0647], ["N", 0.1667, 0.3333, 0.0647], ["N", 0.3333, 0.6667, 0.0647], ["N", 0.3333, 0.1667, 0.0647], ["N", 0.5, 0.5, 0.0647], ["N", 0.6667, 0.8333, 0.0647], ["N", 0.5, 0.0, 0.0647], ["N", 0.6667, 0.3333, 0.0647], ["N", 0.8333, 0.6667, 0.0647], ["N", 0.8333, 0.1667, 0.0647], ["Ga", 0.0, 0.5, 0.1038], ["Ga", 0.1667, 0.8333, 0.1038], ["Ga", 0.0, 0.0, 0.1038], ["Ga", 0.1667, 0.3333, 0.1038], ["Ga", 0.3333, 0.6667, 0.1038], ["Ga", 0.3333, 0.1667, 0.1038], ["Ga", 0.5, 0.5, 0.1038], ["Ga", 0.6667, 0.8333, 0.1038], ["Ga", 0.5, 0.0, 0.1038], ["Ga", 0.6667, 0.3333, 0.1038], ["Ga", 0.8333, 0.6667, 0.1038], ["Ga", 0.8333, 0.1667, 0.1038], ["N", 0.1667, 0.6667, 0.1166], ["N", 0.3333, 1.0, 0.1166], ["N", 0.1667, 0.1667, 0.1166], ["N", 0.3333, 0.5, 0.1166], ["N", 0.5, 0.8333, 0.1166], ["N", 0.5, 0.3333, 0.1166], ["N", 0.6667, 0.6667, 0.1166], ["N", 0.8333, 1.0, 0.1166], ["N", 0.6667, 0.1667, 0.1166], ["N", 0.8333, 0.5, 0.1166], ["N", 0.0, 0.8333, 0.1166], ["N", 1.0, 0.3333, 0.1166], ["Ga", 0.1667, 0.6667, 0.1557], ["Ga", 0.3333, 1.0, 0.1557], ["Ga", 0.1667, 0.1667, 0.1557], ["Ga", 0.3333, 0.5, 0.1557], ["Ga", 0.5, 0.8333, 0.1557], ["Ga", 0.5, 0.3333, 0.1557], ["Ga", 0.6667, 0.6667, 0.1557], ["Ga", 0.8333, 1.0, 0.1557], ["Ga", 0.6667, 0.1667, 0.1557], ["Ga", 0.8333, 0.5, 0.1557], ["Ga", 0.0, 0.8333, 0.1557], ["Ga", 1.0, 0.3333, 0.1557], ["N", 0.0, 0.5, 0.1685], ["N", 0.1667, 0.8333, 0.1685], ["N", 0.0, 0.0, 0.1685], ["N", 0.1667, 0.3333, 0.1685], ["N", 0.3333, 0.6667, 0.1685], ["N", 0.3333, 0.1667, 0.1685], ["N", 0.5, 0.5, 0.1685], ["N", 0.6667, 0.8333, 0.1685], ["N", 0.5, 0.0, 0.1685], ["N", 0.6667, 0.3333, 0.1685], ["N", 0.8333, 0.6667, 0.1685], ["N", 0.8333, 0.1667, 0.1685], ["Ga", 0.0, 0.5, 0.2076], ["Ga", 0.1667, 0.8333, 0.2076], ["Ga", 0.0, 0.0, 0.2076], ["Ga", 0.1667, 0.3333, 0.2076], ["Ga", 0.3333, 0.6667, 0.2076], ["Ga", 0.3333, 0.1667, 0.2076], ["Ga", 0.5, 0.5, 0.2076], ["Ga", 0.6667, 0.8333, 0.2076], ["Ga", 0.5, 0.0, 0.2076], ["Ga", 0.6667, 0.3333, 0.2076], ["Ga", 0.8333, 0.6667, 0.2076], ["Ga", 0.8333, 0.1667, 0.2076], ["N", 0.1667, 0.6667, 0.2204], ["N", 0.3333, 1.0, 0.2204], ["N", 0.1667, 0.1667, 0.2204], ["N", 0.3333, 0.5, 0.2204], ["N", 0.5, 0.8333, 0.2204], ["N", 0.5, 0.3333, 0.2204], ["N", 0.6667, 0.6667, 0.2204], ["N", 0.8333, 1.0, 0.2204], ["N", 0.6667, 0.1667, 0.2204], ["N", 0.8333, 0.5, 0.2204], ["N", 0.0, 0.8333, 0.2204], ["N", 1.0, 0.3333, 0.2204], ["H", 0.3333, 1.0, 0.2408], ["H", 0.1667, 0.1667, 0.2408], ["H", 0.3333, 0.5, 0.2408], ["H", 0.5, 0.8333, 0.2408], ["H", 0.6667, 0.6667, 0.2408], ["H", 0.6667, 0.1667, 0.2408], ["H", 0.8333, 0.5, 0.2408], ["H", 0.0, 0.8333, 0.2408], ["H", 1.0, 0.3333, 0.2408], ["O", 0.6365, 0.4681, 0.6494], ["Mg", 0.9324, 0.1557, 0.733], ["Mg", 0.8288, 0.4966, 0.9473], ["O", 0.6622, 0.837, 0.5969], ["O", 0.1384, 0.837, 0.7627], ["O", 0.4873, 0.1647, 0.6407], ["O", 0.2604, 0.322, 0.9012], ["Ca", 0.3042, 0.5874, 0.6776], ["O", 0.1485, 0.3481, 0.9597], ["Ca", 0.7417, 0.3237, 0.7307], ["O", 0.8037, 0.7042, 0.7702], ["O", 0.3996, 0.1827, 0.856], ["O", 0.4003, 0.4008, 0.7311], ["O", 0.1845, 0.8535, 0.5996], ["O", 0.8494, 0.3704, 0.919], ["Mg", 0.8643, 0.3342, 0.8379], ["O", 0.9963, 0.4931, 0.5971], ["O", 0.4413, 0.8524, 0.7618], ["O", 0.7311, 0.9508, 0.8095], ["O", 0.7306, 0.8968, 0.8682], ["Ca", 0.2045, 0.0121, 0.8321], ["O", 0.8254, 0.1637, 0.963], ["O", 0.0829, 0.3348, 0.7161], ["Ca", 0.0056, 0.9759, 0.681], ["O", 0.1589, 0.3173, 0.5984], ["Mg", 0.488, 0.8091, 0.6111], ["Ca", 0.3569, 0.0229, 0.938], ["O", 0.9907, 0.4986, 0.859], ["Mg", 0.8137, 0.8169, 0.8035], ["O", 0.8244, 0.8845, 0.6465], ["O", 0.8524, 0.0345, 0.7005], ["O", 0.1283, 0.4602, 0.6457], ["O", 0.971, 0.2313, 0.8394], ["Mg", 0.7901, 0.0579, 0.8451], ["O", 0.5578, 0.7342, 0.9114], ["Ca", 0.9864, 0.6476, 0.8265], ["O", 0.1093, 0.3745, 0.7856], ["Mg", 0.0063, 0.3409, 0.6138], ["Ca", 0.5827, 0.8691, 0.9471], ["O", 0.9092, 0.4523, 0.6977], ["Ca", 0.6587, 0.231, 0.8914], ["Mg", 0.4184, 0.2291, 0.7329], ["Mg", 0.9528, 0.6893, 0.7517], ["Mg", 0.9715, 0.3358, 0.9474], ["Ca", 0.6135, 0.0537, 0.7783], ["Ca", 0.0065, 0.8473, 0.6236], ["O", 0.7981, 0.2915, 0.648], ["Mg", 0.4236, 0.742, 0.7316], ["Ca", 0.4592, 0.4221, 0.8407], ["O", 0.6904, 0.1701, 0.8501], ["Ca", 0.3618, 0.5254, 0.9297], ["O", 0.6028, 0.0365, 0.9152], ["Ca", 0.2066, 0.8863, 0.7212], ["O", 0.4914, 0.4916, 0.9609], ["Mg", 0.5778, 0.8967, 0.8887], ["O", 0.9466, 0.6959, 0.9113], ["Ca", 0.7335, 0.7358, 0.8911], ["O", 0.4612, 0.8799, 0.8581], ["Mg", 0.8357, 0.9829, 0.6118], ["O", 0.3252, 0.6515, 0.597], ["Ca", 0.8352, 0.5005, 0.6241], ["Mg", 0.5022, 0.3327, 0.9493], ["Mg", 0.6459, 0.3061, 0.6658], ["O", 0.1758, 0.5788, 0.9039], ["O", 0.6693, 0.3371, 0.5961], ["Mg", 0.0933, 0.9859, 0.7704], ["O", 0.6812, 0.6419, 0.8281], ["Ca", 0.9575, 0.1322, 0.7954], ["O", 0.1218, 0.8205, 0.8563], ["Mg", 0.2356, 0.3004, 0.7086], ["Ca", 0.961, 0.3121, 0.6754], ["Mg", 0.4255, 0.185, 0.7874], ["O", 0.5126, 0.0116, 0.9654], ["O", 0.5578, 0.2918, 0.7007], ["Ca", 0.6642, 0.8814, 0.6753], ["Mg", 0.2871, 0.8323, 0.7855], ["O", 0.2438, 0.6819, 0.7129], ["Ca", 0.3, 0.3618, 0.7707], ["O", 0.3306, 0.1747, 0.9634], ["O", 0.482, 0.9736, 0.598], ["Mg", 0.9801, 0.5347, 0.8964], ["O", 0.1913, 0.02, 0.9098], ["Ca", 0.6647, 0.1596, 0.616], ["O", 0.9826, 0.9785, 0.9611], ["Ca", 0.7923, 0.8345, 0.7343], ["Mg", 0.947, 0.6308, 0.6856], ["Mg", 0.4888, 0.0592, 0.8428], ["O", 0.9995, 0.0015, 0.5951], ["O", 0.833, 0.6717, 0.5991], ["O", 0.4972, 0.4899, 0.5992], ["Mg", 0.6705, 0.1716, 0.9468], ["O", 0.0081, 0.6863, 0.6503], ["Mg", 0.3489, 0.026, 0.6139], ["Ca", 0.5429, 0.5007, 0.6957], ["O", 0.1955, 0.6812, 0.8124], ["Ca", 0.3248, 0.4853, 0.6239], ["O", 0.6674, 0.3337, 0.9642], ["O", 0.4558, 0.365, 0.8005], ["O", 0.9522, 0.023, 0.7554], ["Ca", 0.6638, 0.6667, 0.6251], ["O", 0.9597, 0.7701, 0.7123], ["O", 0.2713, 0.1509, 0.7649], ["O", 0.564, 0.2323, 0.7598], ["Ca", 0.181, 0.6654, 0.9446], ["O", 0.8313, 0.6564, 0.9636], ["O", 0.9924, 0.503, 0.9646], ["Mg", 0.9878, 0.8155, 0.9476], ["Mg", 0.5175, 0.3358, 0.6152], ["O", 0.1676, 0.8421, 0.9617], ["O", 0.2302, 0.1041, 0.7065], ["Ca", 0.3462, 0.1937, 0.6687], ["Ca", 0.5597, 0.7677, 0.8338], ["O", 0.5656, 0.7281, 0.7097], ["O", 0.4986, 0.2457, 0.9156], ["O", 0.1551, 0.063, 0.6448], ["Ca", 0.1375, 0.3802, 0.8725], ["Ca", 0.684, 0.4896, 0.791], ["O", 0.8247, 0.2037, 0.7588], ["Mg", 0.3377, 0.1989, 0.8922], ["O", 0.3972, 0.0186, 0.8071], ["O", 0.3178, 0.5256, 0.8428], ["O", 0.4745, 0.7273, 0.6471], ["Mg", 0.0881, 0.8525, 0.8911], ["O", 0.3348, 0.3977, 0.6746], ["Mg", 0.1646, 0.1521, 0.6104], ["O", 0.8462, 0.432, 0.8071], ["O", 0.8518, 0.1599, 0.5988], ["Ca", 0.2463, 0.7027, 0.8594], ["Ca", 0.1505, 0.1638, 0.9388], ["Mg", 0.9375, 0.3879, 0.7777], ["O", 0.9406, 0.5115, 0.7507], ["O", 0.342, 0.1807, 0.5965], ["Mg", 0.0669, 0.5054, 0.7238], ["Ca", 0.1589, 0.6604, 0.6223], ["O", 0.0161, 0.9562, 0.8077], ["Mg", 0.1895, 0.5055, 0.8139], ["O", 0.3722, 0.69, 0.9624]]}, "definitions": "The barrier for holes is the channel's valence edge less the insulator's, and that for electrons is the insulator's conduction edge less the channel's. By our own rule, the glass's valence edge passes over one filled level for every 20 anions, which in oxides usually puts it 0.2 to 0.7 eV under the highest, and with nitrogen can put it further. Its conduction edge passes over up to as many empty levels that are spread over fewer than ten atoms.", "run_times": ["r²SCAN and HSE06 on the channel's crystal (4 atoms): 11 s on 16 vCPUs (Intel Xeon).", "melt, quench and vibrations of the glass with PET-MAD, 6 runs (120 atoms): 2,224 to 3,639 s each on 4 vCPUs (AMD EPYC).", "r²SCAN relaxation of the glass in the DFT code, 6 runs (120 atoms): 100 to 439 s each on 16 vCPUs (AMD EPYC, Intel Xeon).", "levels of the glass in the DFT code, once with HSE06 and twice with dielectric-dependent PBE0, 6 runs (120 atoms): 294 to 620 s each on 16 vCPUs (AMD EPYC).", "melt and quench of the insulator on the channel with PET-MAD, 10 runs (305 atoms): 1,133 to 4,837 s each on 16 vCPUs (AMD EPYC, Intel Xeon).", "r²SCAN relaxation of the stack in the DFT code, 10 runs (395 atoms): 416 to 1,172 s each on 16 vCPUs (AMD EPYC, Intel Xeon)."]}